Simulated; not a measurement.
{"formula": "Ga3AlP4", "space_group": "P-43m", "property": "a dopant's or impurity's charge states, levels and formation energy", "of": {"defect": "Ba on Al's site"}, "series": ["Guests on Al's site in Ga3AlP4 (P-43m)", "Ba on Al's site in different crystals"], "results": {"r²SCAN": {"method": {"name": "r²SCAN supercell at one k-point, searched from several starting structures in PBEsol, corrected for its size, and set against HSE06's band edges, with the energies of the states that are stable or nearly so from a larger supercell of 96 atoms", "program": "VASP 6.6.1 for the supercells and the alignment of the band edges, and our DFT code for the host's permittivities, gap in HSE06 and competing phases, with our own scripts for the search, the relaxations and the size correction", "known_error": "As it's run here, 23 levels of single acceptors were 0.20 eV from measured ones on average, or 48% of their mean depth, and mostly too deep. It gave no value for 1 more, which may be the harder ones. The tests of the method as it's run here weren't blind: the calculation, and our rules for which values count, were refined after results on those cases had been seen, though nothing was fitted to them. With earlier builds and no larger supercell, a blind test missed our pass mark on 15 acceptors, whose depths were 0.20 eV from measured ones on average (75% of the mean depth), and mostly too large. Formation energies were checked only for 8 interstitial 3d metals in Si, and were 0.43 eV (16%) from measured ones on average, and mostly too low.", "formation_energies": "They are VASP's, all lowered by 0.01 eV, which is our DFT code's difference from it on single points at a charge of −1, each with its own elements. That is because VASP's PAW files here are lighter."}, "values": {"host_band_gap_in_HSE06_eV": 2.29, "stable_charges": [1, 0, -1], "further_charges_may_be_stable": true, "transition_levels": [{"charges": "+1/0", "above_valence_band_eV": 0.37, "below_conduction_band_eV": 1.92}, {"charges": "0/-1", "above_valence_band_eV": 1.01, "below_conduction_band_eV": 1.27}], "formation_energy_with_fermi_level_at_valence_band_top_eV": {"+1": 3.9, "0": 4.27, "-1": 5.29}, "formation_energy_with_fermi_level_in_mid_gap_eV": 4.14, "growth_for_these_energies": {"favours_the_defect": "most", "chemical_potentials_from_elements_at_0_K_eV": {"Ba": -2.41, "Al": -1.19}, "in_equilibrium_with": ["solid AlP from the Materials Project", "solid BaP₃ from the Materials Project", "solid Ba₃Al₃P₅ from the Materials Project"]}, "unpaired_electrons": {"+1": null, "0": 1, "-1": 0}}, "bader_charges": {"method": "Bader's partition of r²SCAN's density in our DFT code, on VASP's structures and spins, in units of e. They are usually much smaller than formal charges.", "by_the_cell's_charge": {"+2": {"guest": 1.37, "atom_that_it_replaces": 2.21, "nearest_neighbours": [{"element": "Ga", "count": 3, "mean_charge": 0.87, "in_the_perfect_crystal": 0.92}, {"element": "P", "count": 4, "mean_charge": -0.86, "in_the_perfect_crystal": -1.24}]}, "+1": {"guest": 1.28, "atom_that_it_replaces": 2.21, "nearest_neighbours": [{"element": "P", "count": 4, "mean_charge": -0.9, "in_the_perfect_crystal": -1.24}]}, "0": {"guest": 1.29, "atom_that_it_replaces": 2.21, "nearest_neighbours": [{"element": "P", "count": 4, "mean_charge": -0.99, "in_the_perfect_crystal": -1.24}]}, "−1": {"guest": 1.29, "atom_that_it_replaces": 2.21, "nearest_neighbours": [{"element": "Ga", "count": 1, "mean_charge": 0.85, "in_the_perfect_crystal": 0.92}, {"element": "P", "count": 4, "mean_charge": -1.07, "in_the_perfect_crystal": -1.24}]}}}, "second_code": {"method": "Our DFT code repeated the stable states in r²SCAN as single points on VASP's structures and spins, with its own PAW files and its own energies of the elements. It then searched each for a lower electronic state, with the spin free and the atoms held. The structures, the band edges, any change in a larger supercell and any hydrogen-like estimate are taken from the first calculation, so those aren't checked.", "levels_above_valence_band": {"(+1/0)": {"VASP_eV": 0.37, "dft_eV": 0.39, "difference_as_percent_of_the_gap": 0.7}, "(0/−1)": {"VASP_eV": 1.01, "dft_eV": 1.0, "difference_as_percent_of_the_gap": -0.7}}, "formation_energy_from_the_elements_in_mid_gap": {"VASP_eV": 2.93, "dft_eV": 2.92, "difference_as_percent": -0.3}, "search_by_charge": {"+2": "It found no state more than 0.05 eV lower.", "+1": "It found no state more than 0.05 eV lower.", "0": "It found no state more than 0.05 eV lower.", "−1": "It found no state more than 0.05 eV lower."}}, "g0w0": {"method": "Our DFT code ran G₀W₀ from r²SCAN, without spin–orbit coupling, on the host's own cell, with a k-mesh of 3×3×3, and on the defect's closed shells, with the supercell's 48 sites and one k-point. A closed shell's quasiparticle gives the level with the atoms held, and our own code corrects that for the cell's size, taking its charge as a point. VASP's energy of the relaxation that follows is added where an electron leaves, and subtracted where one arrives. A level that takes several electrons at once is the mean of its steps. These levels weren't converged in the cell's size or checked against measurements, and a d or f level can depend strongly on the functional from which G₀W₀ starts.", "host's_gap_eV": 2.5, "levels": {"(+1/0)": {"r²SCAN's_level_as_percent_of_HSE06's_gap": 16, "G₀W₀'s_level_above_its_valence_band_eV": 0.46, "as_percent_of_its_gap": 19, "steps": [{"from_charge": 1, "to_charge": 0, "G₀W₀'s_level_with_the_atoms_held_eV": 0.53, "r²SCAN's_relaxation_energy_eV": 0.15, "change_in_a_larger_supercell_eV": 0.08}]}, "(0/−1)": {"r²SCAN's_level_as_percent_of_HSE06's_gap": 44, "G₀W₀'s_level_above_its_valence_band_eV": 1.04, "as_percent_of_its_gap": 42, "steps": [{"from_charge": -1, "to_charge": 0, "G₀W₀'s_level_with_the_atoms_held_eV": 0.77, "r²SCAN's_relaxation_energy_eV": 0.21, "change_in_a_larger_supercell_eV": 0.06}]}}}}, "HSE06": {"method": {"name": "HSE06 supercell at one k-point, with the atoms relaxed from where r²SCAN left them after a search in PBEsol, and corrected for its size, with r²SCAN's changes of energy in a larger supercell of 96 atoms", "program": "Our DFT code, after the semilocal runs in VASP 6.6.1, with our own scripts for the search, the relaxations and the size correction", "known_error": "As it's run here, 22 levels of single acceptors were 0.12 eV from measured ones on average, or 29% of their mean depth. It gave no value for 2 more, which may be the harder ones. The tests of the method as it's run here weren't blind: the calculation, and our rules for which values count, were refined after results on those cases had been seen, though nothing was fitted to them."}, "values": {"host_band_gap_eV": 2.29, "stable_charges": [1, 0, -1], "further_charges_may_be_stable": true, "transition_levels": [{"charges": "+1/0", "above_valence_band_eV": 0.39, "below_conduction_band_eV": 1.9}, {"charges": "0/-1", "above_valence_band_eV": 0.88, "below_conduction_band_eV": 1.41}], "capture_of_a_carrier": {"charge_before": 0, "captures": "electron", "zero_phonon_line_eV": 1.41, "relaxation_energy_eV": 0.31, "mean_phonon_energy_meV": 20, "huang_rhys_factor": 15.1, "classical_barrier_to_nonradiative_capture_eV": 0.99, "emission_peak_if_radiative_eV": 1.1, "emission_width_at_300_K_eV": 0.3}}}, "DD-RSH-CAM": {"method": {"name": "DD-RSH-CAM supercell at one k-point, with the atoms relaxed from where r²SCAN left them after a search in PBEsol, and corrected for its size, with r²SCAN's changes of energy in a larger supercell of 96 atoms", "program": "Our DFT code, after the semilocal runs in VASP 6.6.1, with our own scripts for the search, the relaxations and the size correction", "known_error": "As it's run here, 20 levels of single acceptors were 0.53 eV from measured ones on average, or 122% of their mean depth, and mostly too deep. We count that as a miss. It gave no value for 4 more, which may be the harder ones. The tests of the method as it's run here weren't blind: the calculation, and our rules for which values count, were refined after results on those cases had been seen, though nothing was fitted to them."}, "values": {"host_band_gap_eV": 2.37, "stable_charges": [1, 0, -1], "further_charges_may_be_stable": true, "transition_levels": [{"charges": "+1/0", "above_valence_band_eV": 0.47, "below_conduction_band_eV": 1.9}, {"charges": "0/-1", "above_valence_band_eV": 0.98, "below_conduction_band_eV": 1.39}], "capture_of_a_carrier": {"charge_before": 0, "captures": "electron", "zero_phonon_line_eV": 1.39, "relaxation_energy_eV": 0.31, "mean_phonon_energy_meV": 20, "huang_rhys_factor": null, "classical_barrier_to_nonradiative_capture_eV": 0.93, "emission_peak_if_radiative_eV": 1.08, "emission_width_at_300_K_eV": 0.31}}}}, "formation_energy_from_the_elements_in_mid_gap": {"about": "The guest comes from its element at 0 K, and any atom that it replaces returns to its own, so no compound limits their chemical potentials. The Fermi level is in the middle of HSE06's gap, and each method has its own lowest charge there. The elements have r²SCAN's structures and magnetic orders in each method, but for weak moments and moves worth under 0.05 eV, and any change that r²SCAN found in a larger supercell is added in each. Unless it's noted otherwise, the r²SCAN and rev-vdW-DF2 values are VASP's, shifted by our DFT code's difference from it on single points in r²SCAN. The HSE06 value comes from the same code and supercells as its levels, with no dispersion forces. The rev-vdW-DF2 value comes from single points in VASP on r²SCAN's structures and spins, at each charge within 0.5 eV of the lowest in r²SCAN. HSE06's and rev-vdW-DF2's formation energies haven't been checked against measurements.", "r²SCAN": {"program": "VASP, shifted towards our DFT code", "charge": -1, "energy_eV": 2.92}, "HSE06": {"program": "our DFT code", "charge": -1, "energy_eV": 3.02, "by_charge_with_fermi_level_at_valence_band_top_eV": {"+1": 2.9, "0": 3.29, "−1": 4.17}}, "rev-vdW-DF2": {"program": "VASP, shifted towards our DFT code", "charge": -1, "energy_eV": 2.76}, "agreement": {"on_the_sign": "they agree", "spread_eV": 0.26, "spread_as_percent_of_the_mean_size": 9}}, "explaining_quantities": {"about": "These are for the first supercell, and the charges that came out stable, except those whose energy is only an estimate. Each functional relaxes from the last one's structure, and stops once it's predicted to gain under 8 meV more (16 in r²SCAN, after its first step), so distances may be a few hundredths of an Å off its own minimum, or still the last one's. One k-point can split bonds that should be equal, by as much as 6% for a soft centre in a narrow gap, and so a splitting of that size doesn't show a real distortion. A guest's move off its site may be false too. Orbitals are Kohn–Sham ones at the supercell's one k-point, which misses the band edges, and count from that functional's own valence-band top with no correction for the cell's charge, so they aren't transition levels. The nearest atoms needn't all be bonded.", "host_band_edges_on_r²SCAN's_structure_with_the_mean_potentials_aligned": {"r²SCAN": {"valence_band_top_eV": 0.0, "conduction_band_bottom_eV": 1.89}, "HSE06": {"valence_band_top_eV": -0.26, "conduction_band_bottom_eV": 2.03}}, "host_static_permittivity_in_r²SCAN_principal_values": [10.9, 10.9, 10.9], "r²SCAN": {"moments_and_shares": "within VASP's atomic spheres", "nearest_atoms_of_the_replaced_atom_Å": {"P": [2.36, 2.36, 2.36, 2.36]}, "by_charge": {"+2": {"is_settled": false, "nearest_atoms_Å": {"P": [2.93, 2.97, 3.03, 3.04, 3.61, 3.61], "Ga": [3.37, 3.39, 3.57, 3.6]}, "guest_off_its_site_Å": 1.0, "largest_move_of_a_host_atom_Å": 1.3, "the_cell's_moment_μB": 1, "moment_on_the_guest_μB": 0.03, "highest_filled_orbital": {"eV": -0.31, "percent_on_the_guest": 5}, "lowest_empty_orbital": {"eV": 0.42, "percent_on_the_guest": 7}}, "+1": {"is_settled": false, "nearest_atoms_Å": {"P": [2.76, 2.76, 3.01, 3.02]}, "guest_off_its_site_Å": 0.91, "largest_move_of_a_host_atom_Å": 0.82, "the_cell's_moment_μB": 0, "highest_filled_orbital": {"eV": -0.32, "percent_on_the_guest": 5}, "lowest_empty_orbital": {"eV": 0.25, "percent_on_the_guest": 10}}, "0": {"nearest_atoms_Å": {"P": [2.83, 2.84, 2.99, 3.01], "Ga": [3.49, 3.49, 3.52, 3.54]}, "guest_off_its_site_Å": 0.81, "largest_move_of_a_host_atom_Å": 0.88, "the_cell's_moment_μB": 1, "moment_on_the_guest_μB": 0.04, "highest_filled_orbital": {"eV": 0.12, "percent_on_the_guest": 8}, "lowest_empty_orbital": {"eV": 0.79, "percent_on_the_guest": 10}}, "-1": {"nearest_atoms_Å": {"P": [2.89, 2.91, 2.92, 2.93], "Ga": [3.49, 3.53]}, "guest_off_its_site_Å": 0.61, "largest_move_of_a_host_atom_Å": 1.14, "the_cell's_moment_μB": 0, "highest_filled_orbital": {"eV": 0.44, "percent_on_the_guest": 8}, "lowest_empty_orbital": {"eV": 2.12, "percent_on_the_guest": 2}}}}, "HSE06": {"moments_and_shares": "Hirshfeld's and Voronoi's, in our DFT code", "nearest_atoms_of_the_replaced_atom_Å": {"P": [2.36, 2.36, 2.36, 2.36]}, "by_charge": {"+2": {"is_settled": false, "nearest_atoms_Å": {"P": [2.93, 2.96, 2.99, 3.01, 3.6, 3.62], "Ga": [3.38, 3.4, 3.59, 3.61]}, "guest_off_its_site_Å": 0.99, "largest_move_of_a_host_atom_Å": 1.29, "the_cell's_moment_μB": 1, "moment_on_the_guest_μB": 0.09, "highest_filled_orbital": {"eV": -0.42, "percent_on_the_guest": 5}, "lowest_empty_orbital": {"eV": 0.83, "percent_on_the_guest": 8}}, "+1": {"nearest_atoms_Å": {"P": [2.82, 2.82, 2.96, 2.98], "Ga": [3.49, 3.5, 3.5, 3.51]}, "guest_off_its_site_Å": 0.87, "largest_move_of_a_host_atom_Å": 0.87, "the_cell's_moment_μB": 0, "highest_filled_orbital": {"eV": -0.41, "percent_on_the_guest": 6}, "lowest_empty_orbital": {"eV": 0.88, "percent_on_the_guest": 8}}, "0": {"nearest_atoms_Å": {"P": [2.82, 2.83, 2.96, 2.99], "Ga": [3.49, 3.5, 3.52]}, "guest_off_its_site_Å": 0.8, "largest_move_of_a_host_atom_Å": 0.87, "the_cell's_moment_μB": 1, "moment_on_the_guest_μB": 0.08, "highest_filled_orbital": {"eV": 0.06, "percent_on_the_guest": 6}, "lowest_empty_orbital": {"eV": 1.1, "percent_on_the_guest": 7}}, "-1": {"nearest_atoms_Å": {"P": [2.87, 2.9, 2.91, 2.92], "Ga": [3.49, 3.54]}, "guest_off_its_site_Å": 0.61, "largest_move_of_a_host_atom_Å": 1.13, "the_cell's_moment_μB": 0, "highest_filled_orbital": {"eV": 0.38, "percent_on_the_guest": 6}, "lowest_empty_orbital": {"eV": 2.54, "percent_on_the_guest": 2}}}}, "DD-RSH-CAM": {"moments_and_shares": "Hirshfeld's and Voronoi's, in our DFT code", "nearest_atoms_of_the_replaced_atom_Å": {"P": [2.35, 2.35, 2.35, 2.35]}, "by_charge": {"+2": {"is_settled": false, "nearest_atoms_Å": {"P": [2.93, 2.95, 2.99, 3.01, 3.58, 3.59], "Ga": [3.37, 3.39, 3.58, 3.6]}, "guest_off_its_site_Å": 1.01, "largest_move_of_a_host_atom_Å": 1.31, "the_cell's_moment_μB": 1, "moment_on_the_guest_μB": 0.09, "highest_filled_orbital": {"eV": -0.41, "percent_on_the_guest": 5}, "lowest_empty_orbital": {"eV": 0.96, "percent_on_the_guest": 8}}, "+1": {"nearest_atoms_Å": {"P": [2.81, 2.81, 2.97, 2.99], "Ga": [3.47, 3.48, 3.48, 3.49]}, "guest_off_its_site_Å": 0.91, "largest_move_of_a_host_atom_Å": 0.88, "the_cell's_moment_μB": 0, "highest_filled_orbital": {"eV": -0.4, "percent_on_the_guest": 6}, "lowest_empty_orbital": {"eV": 1.02, "percent_on_the_guest": 8}}, "0": {"nearest_atoms_Å": {"P": [2.83, 2.83, 2.96, 2.98], "Ga": [3.48, 3.49, 3.52]}, "guest_off_its_site_Å": 0.82, "largest_move_of_a_host_atom_Å": 0.89, "the_cell's_moment_μB": 1, "moment_on_the_guest_μB": 0.08, "highest_filled_orbital": {"eV": 0.09, "percent_on_the_guest": 6}, "lowest_empty_orbital": {"eV": 1.29, "percent_on_the_guest": 7}}, "-1": {"nearest_atoms_Å": {"P": [2.88, 2.91, 2.91, 2.92], "Ga": [3.49, 3.55]}, "guest_off_its_site_Å": 0.61, "largest_move_of_a_host_atom_Å": 1.15, "the_cell's_moment_μB": 0, "highest_filled_orbital": {"eV": 0.4, "percent_on_the_guest": 6}, "lowest_empty_orbital": {"eV": 2.66, "percent_on_the_guest": 2}}}}}, "structure": {"host": {"relaxed_in": "r²SCAN", "relaxed_by": "our DFT code", "cell": {"a": 5.459}, "sites": [["Ga", "3c", 0, 0.5, 0.5], ["Al", "1a", 0, 0, 0], ["P", "4e", 0.25, 0.25, 0.25]], "starting_structure": "an ordered model of a disordered alloy, made by putting other elements into a structure from the Materials Project or the Crystallography Open Database and relaxing it with the learned potential PET-OMat"}, "defect_in_r²SCAN": {"supercell_vectors_Å": [[-5.459, -5.459, 5.459], [-5.459, 5.459, 5.459], [-5.459, 0.0, -10.919]], "the_16_nearest_atoms_from_the_guest_by_charge_Å": {"+2, not settled": [["P", 0.81, 1.99, 1.98], ["P", 0.73, -2.05, -2.02], ["P", -2.32, 1.57, -1.15], ["P", -2.32, -1.25, 1.53], ["Ga", 1.89, 0.11, -2.79], ["Ga", 1.9, -2.81, 0.12], ["Ga", 1.85, 0.15, 3.05], ["Ga", 1.9, 3.05, 0.17], ["P", 3.08, 1.47, -1.17], ["P", 3.07, -1.19, 1.5], ["Ga", -1.46, -2.53, -2.49], ["Ga", -1.0, 2.94, -2.48], ["Ga", -1.03, -2.57, 2.91], ["P", 0.35, 1.52, -3.83], ["P", 0.43, -3.9, 1.57], ["Ga", -0.95, 3.05, 3.04]], "+1, not settled": [["P", -0.85, 1.85, -1.85], ["P", -0.78, -1.88, 1.86], ["P", 2.29, 1.35, 1.4], ["P", 2.29, -1.44, -1.33], ["Ga", -1.89, -0.03, 2.89], ["Ga", -1.91, -0.03, -2.88], ["Ga", -1.88, -2.91, 0.02], ["Ga", -1.93, 2.88, 0.02], ["P", -3.13, 1.3, 1.33], ["P", -3.12, -1.38, -1.34], ["Ga", 0.98, 2.7, 2.74], ["Ga", 1.0, -2.76, -2.71], ["Ga", 1.0, 2.83, -2.84], ["Ga", 1.05, -2.9, 2.89], ["P", -0.45, 4.07, 1.4], ["P", -0.42, 1.33, 4.1]], "0": [["P", -1.02, 1.84, -1.9], ["P", -0.95, -1.93, 1.85], ["P", 2.25, 1.36, 1.42], ["P", 2.23, -1.5, -1.38], ["Ga", -2.02, -0.08, 2.84], ["Ga", -2.03, 2.84, -0.02], ["Ga", -2.02, -0.05, -2.88], ["Ga", -2.0, -2.92, 0.01], ["P", -3.25, 1.29, 1.32], ["P", -3.24, -1.41, -1.36], ["Ga", 0.87, 2.68, 2.73], ["Ga", 0.88, -2.79, -2.73], ["Ga", 0.87, 2.78, -2.84], ["Ga", 0.9, -2.91, 2.85], ["P", -0.55, 1.29, 4.05], ["P", -0.57, 4.04, 1.38]], "-1": [["P", -1.84, 1.08, -1.94], ["P", 1.77, 1.56, 1.71], ["P", -1.76, -2.02, 1.15], ["P", 1.18, -1.98, -1.81], ["Ga", -0.25, 2.4, 2.52], ["Ga", 2.58, 2.4, -0.31], ["Ga", 2.57, -0.47, 2.51], ["Ga", -3.04, 2.3, -0.39], ["Ga", -3.02, -0.54, 2.39], ["Ga", -0.29, 2.31, -3.12], ["Ga", 2.49, -0.53, -3.04], ["Ga", -0.31, -3.26, 2.44], ["P", -1.6, 3.62, 1.0], ["Ga", 2.48, -3.24, -0.39], ["P", 1.07, 3.63, -1.66], ["P", -1.6, 0.86, 3.71]]}}}, "notes": {"on all the methods": ["Charges from +3 to −1 were calculated, in a supercell of 48 atoms whose images lie 9.5 Å apart. There, at one mean-value k-point, away from Γ, VASP relaxed 71 defect structures with PBEsol, and then, with r²SCAN, the best at each charge that the defect held. A relaxation stops, often at its first step in the second functional, once it is predicted to gain under 4 meV more in the first or 8 meV in the second (16 after its first step), and that gain is counted. One that runs out of steps may have up to 50 meV left. The size correction (after Kumagai and Oba) uses a static permittivity of 10.9. Of the structures in PBEsol, 48 began from random distortions, at charges of +2, +1, 0 and −1. Where PBEsol left other forms near the best there, the lowest few were relaxed in r²SCAN too. Last, four in PBEsol began from the best structure of a nearby charge. That stage found no clearly lower state that is counted. Since the first supercell's size can decide between close structures, three more of them, at a charge of −1, were relaxed in r²SCAN in a larger one too. No clearly lower state came of that.", "This Ba has no valence electron left to give once the defect's charge is −1, so at +1 the further holes are on the host's atoms.", "Only the nearest neighbours are listed, so longer bonds may be left out.", "Every value leaves out spin–orbit coupling, which in r²SCAN narrows the host's gap by 0.02 eV (1%).", "The host was relaxed with its symmetry kept. On a coarser k-mesh that both codes took, VASP's gap with the supercell's PAW files differs from our DFT code's in HSE06 by +0.000 eV (+0.0%), and in DD-RSH-CAM by +0.007 eV (+0.3%).", "DD-RSH-CAM's share of exact exchange comes from the electronic permittivity in r²SCAN, and wasn't made self-consistent. Fitted to the screening in the random-phase approximation on r²SCAN's bands, its inverse range is 1.25 Å⁻¹.", "The search can still miss a lower structure. In 91 settled defects of a random sample, twelve further random starting structures at each charge that they held lowered the least energy at some Fermi level by over 0.1 eV in 11, in r²SCAN's first supercell. The median of those falls was 0.4 eV (17% of the gap), and the largest 1.9 eV. Counting unstable charges too, 27 of 424 states fell by over 0.1 eV. This record's values include no such further random structures.", "To scale any error here, 0.1 eV is 4.4% of this crystal's gap in HSE06. The tests and other runs of ours that the methods' notes cite mostly used earlier builds of the programs."], "on r²SCAN": ["Aligned by the mean electrostatic potential, HSE06's valence-band top lies 0.26 eV below r²SCAN's, and its conduction-band bottom 0.14 eV above r²SCAN's, whose gap is 1.89 eV with the supercell's settings. Unless it is said below, a deep level stays put while those edges move, so its depth changes by that edge's shift.", "With r²SCAN, VASP also relaxed the states that are stable or nearly so in a larger supercell, of 96 atoms whose images lie 13.4 Å apart, and corrected them likewise. That changed their energies by −0.01 eV at +2, +0.08 eV at +1, +0.16 eV at 0, +0.19 eV at 0 with the hole trapped and +0.22 eV at −1. The results include those changes, while the structures and the relaxation that follows a capture are the first cell's. Any other charge takes the change of the nearest one that was repeated without a trapped carrier. Counting from the valence-band top, the first cell alone gave (+2/+1) at 0.05 eV; (+1/0) at 0.29 eV; (0/−1) at 0.96 eV. Not all of that is settled. A still larger cell might move the formation energy by up to as much again, either way.", "At a charge of −1, it has 4 P at 2.89 to 2.93 Å and 1 Ga at 3.49 Å, where Al had 4 P at 2.36 Å, and lies 0.6 Å off the site, and one P atom has moved 1.1 Å away from the defect's site. At a charge of 0, with one unpaired electron and 66% of the atoms' spin on two P, it has 4 P at 2.83 to 3.01 Å, where Al had 4 P at 2.36 Å, and lies 0.8 Å off the site, and 2 P atoms have moved 0.8 to 0.9 Å away from the defect's site. At a charge of +1, it has 4 P at 2.76 to 3.02 Å, where Al had 4 P at 2.36 Å, and lies 0.9 Å off the site, and 2 P atoms have moved 0.8 Å away from the defect's site. At a charge of +2, with one unpaired electron and 64% of the atoms' spin on one P, it has 4 P at 2.93 to 3.04 Å and 3 Ga at 3.37 to 3.57 Å, where Al had 4 P at 2.36 Å, and lies 1.0 Å off the site, and one P atom has moved 1.3 Å away from the defect's site, and two P have formed a bond of 2.26 Å.", "These energies put the crystal 3 meV per atom above its competing phases of other formulas, which is within the functional's error, so it is taken as level with them, which narrows the chemical potentials' range or fixes them.", "The atoms then move, by 7.8 amu^½ Å in mass-weighted distance, and give 0.30 eV to phonons, so the emission peaks at 0.97 eV. Of that relaxation, 0.06 eV is the correction for the cell's size, mostly for the ions' polarisation beyond it. The motion and its forces are only those within the cell. By the forces that set off that motion, the phonons' mean energy is 19 meV, and so the Huang–Rhys factor is 16. That makes the band 0.18 eV wide at half its height in the cold, and 0.30 eV at 300 K. The two states' parabolas cross 0.78 eV up, which is the classical barrier to capture without light. Any error in HSE06's gap passes into these energies. Stiff modes rule the phonons' mean energy, so the Huang–Rhys factor is a lower bound. In our tests of an earlier version of this method in GaN, emission peaks were 0.15 to 0.9 eV too low, or 4 to 26% of its gap.", "The spin isn't settled, since in the first supercell, with two unpaired electrons the charge of +1 lies only about 0.09 eV higher than with none.", "At a charge of +2 the last hole lies on the host, is repelled by the defect, and is bound by less than the valence-band top moves from r²SCAN to HSE06, so that charge isn't counted. Whether a charge more positive than +1 is stable isn't known, since that turns on an energy that this method can't give.", "These numbers aren't settled, and are only for information. With the Fermi level at the valence-band top, the formation energy came out at 4.44 eV at a charge of +3 and 3.76 eV at +2. Counted from the valence-band top, the runs put the level (+2/+1) at 0.14 eV.", "The supercell's shape and volume were held, and the strain around this Ba reaches its images, so the formation energies may be too high or too low.", "The chemical potentials rest on energies at 0 K in r²SCAN, by our DFT code, of the elements, the host and any competing phases, each relaxed within its symmetry and searched for lower magnetic states in small cells. Those phases were picked from lists of known and predicted crystals by earlier calculations and learned potentials' estimates, so one may have been missed. Unmeasured cells that seem to be only the host with a little of the guest weren't counted."], "on HSE06": ["Our DFT code then relaxed the perfect cell and seven of the defect's structures in HSE06, on the same lattice. The perfect cell's atoms hardly moved. The valence-band top and the gap of 2.29 eV are HSE06's by our DFT code for the crystal's own cell, whose atoms were relaxed likewise, but on a k-mesh and with its symmetry kept. That hardly changed the gap.", "A charge of +2 isn't counted, since in r²SCAN the last carrier at +2 lies on the host, and is repelled by the defect.", "At each structure's end our DFT code searched for a lower electronic state, with the net spin free. The atoms were held in that search, so it can miss a state that is lower only once they have moved. At a charge of +1 the state that counts is that search's, with opposed moments and no net spin, and lies 0.13 eV below the state with no net spin from which the search began, which is part of its gain on relaxing.", "With r²SCAN, VASP also relaxed the states that are stable or nearly so in a larger supercell, of 96 atoms whose images lie 13.4 Å apart, and corrected them likewise. That changed their energies by −0.01 eV at +2, +0.08 eV at +1, +0.16 eV at 0 and +0.22 eV at −1. HSE06 wasn't run in that cell, and its energies at those charges are given the same changes. Any other charge takes the change of the nearest one that was repeated without a trapped carrier. Where its own hole is spread and not trapped, that state takes the change of the one without it.", "As the Fermi level rises through the gap, the defect's charge seems to go from +2 to +1, then 0, then −1. (+2/+1) isn't settled, and came out 0.19 eV above the valence-band top and 2.10 eV below the conduction-band bottom. (+1/0) lies 0.39 eV above the valence-band top and 1.90 eV below the conduction-band bottom. (0/−1) lies 0.88 eV above the valence-band top and 1.41 eV below the conduction-band bottom.", "Counting from the valence-band top, the study from r²SCAN's energies, in the same gap, has (+2/+1) at 0.14 eV; (+1/0) at 0.37 eV; (0/−1) at 1.02 eV. Not all of that study's levels are settled.", "At a charge of −1, it has 4 P at 2.87 to 2.92 Å and 1 Ga at 3.49 Å, where Al had 4 P at 2.36 Å, and lies 0.6 Å off the site, and one P atom has moved 1.1 Å away from the defect's site. At a charge of 0, with one unpaired electron and 60% of the atoms' spin on two P, it has 4 P at 2.82 to 2.99 Å, where Al had 4 P at 2.36 Å, and lies 0.8 Å off the site, and 2 P atoms have moved 0.8 to 0.9 Å away from the defect's site. At a charge of +1, it has 4 P at 2.82 to 2.98 Å, where Al had 4 P at 2.36 Å, and lies 0.9 Å off the site, and 2 P atoms have moved 0.8 to 0.9 Å away from the defect's site. At a charge of +2, with one unpaired electron and 57% of the atoms' spin on one P, it has 4 P at 2.93 to 3.01 Å and 2 Ga at 3.38 to 3.40 Å, where Al had 4 P at 2.36 Å, and lies 1.0 Å off the site, and one P atom has moved 1.3 Å away from the defect's site, and two P have formed a bond of 2.26 Å.", "The defect's own relaxation in HSE06 gained 0.16 eV at +3, 0.02 eV at +2, 0.14 eV at +1, 0.01 eV at 0 and 0.01 eV at −1.", "At a charge of 0 the defect can capture an electron from the conduction-band bottom, which frees 1.41 eV. The atoms then move, by 7.6 amu^½ Å in mass-weighted distance, and give 0.31 eV to phonons, so the emission peaks at 1.10 eV. Of that relaxation, 0.07 eV is the correction for the cell's size, mostly for the ions' polarisation beyond it. The motion and its forces are only those within the cell. By the forces that set off that motion, the phonons' mean energy is 20 meV, and so the Huang–Rhys factor is 15. That makes the band 0.19 eV wide at half its height in the cold, and 0.30 eV at 300 K. The two states' parabolas cross 0.99 eV up, which is the classical barrier to capture without light. Any error in HSE06's gap passes into these energies. Stiff modes rule the phonons' mean energy, so the Huang–Rhys factor is a lower bound. This hybrid's light, as it's calculated here, wasn't checked against measurement.", "That near the valence-band top, and at so high a charge, (+2/+1) may not lie in the gap at all, given the error of the correction for the cell's size.", "The search can miss holes that are trapped on separate anions, and the hybrid was given a further start for them only where its notes say so, on one choice of atoms. So a state with several holes may lie lower than any here, by some tenths of an eV or more, which would move or add levels on the valence band's side."], "on DD-RSH-CAM": ["Our DFT code then relaxed the perfect cell and seven of the defect's structures in DD-RSH-CAM, on the same lattice. The perfect cell's atoms moved by up to 0.01 Å, which gained 0.01 eV, and the defect's structures were given the same moves beforehand. The valence-band top and the gap of 2.38 eV are DD-RSH-CAM's by our DFT code for the crystal's own cell, whose atoms were relaxed likewise, but on a k-mesh and with its symmetry kept. That widened the gap by 0.01 eV. DD-RSH-CAM's share of exact exchange falls from 100% at short range to 11% at long range, which is the inverse of the crystal's electronic permittivity, and is half way between at 0.4 Å.", "A charge of +2 isn't counted, since in r²SCAN the last carrier at +2 lies on the host, and is repelled by the defect.", "At each structure's end our DFT code searched for a lower electronic state, with the net spin free. The atoms were held in that search, so it can miss a state that is lower only once they have moved. At a charge of +1 the state that counts is that search's, with opposed moments and no net spin, and lies 0.10 eV below the state with no net spin from which the search began, which is part of its gain on relaxing.", "With r²SCAN, VASP also relaxed the states that are stable or nearly so in a larger supercell, of 96 atoms whose images lie 13.4 Å apart, and corrected them likewise. That changed their energies by −0.01 eV at +2, +0.08 eV at +1, +0.16 eV at 0 and +0.22 eV at −1. DD-RSH-CAM wasn't run in that cell, and its energies at those charges are given the same changes. Any other charge takes the change of the nearest one that was repeated without a trapped carrier. Where its own hole is spread and not trapped, that state takes the change of the one without it.", "As the Fermi level rises through the gap, the defect's charge seems to go from +2 to +1, then 0, then −1. (+2/+1) isn't settled, and came out 0.26 eV above the valence-band top and 2.12 eV below the conduction-band bottom. (+1/0) lies 0.47 eV above the valence-band top and 1.90 eV below the conduction-band bottom. (0/−1) lies 0.98 eV above the valence-band top and 1.39 eV below the conduction-band bottom.", "Counting from the valence-band top, the study from r²SCAN's energies, in HSE06's gap of 2.3 eV, has (+2/+1) at 0.14 eV; (+1/0) at 0.37 eV; (0/−1) at 1.02 eV. Not all of that study's levels are settled.", "At a charge of −1, it has 4 P at 2.88 to 2.92 Å and 1 Ga at 3.49 Å, where Al had 4 P at 2.35 Å, and lies 0.6 Å off the site, and one P atom has moved 1.2 Å away from the defect's site. At a charge of 0, with one unpaired electron and 60% of the atoms' spin on two P, it has 4 P at 2.83 to 2.98 Å, where Al had 4 P at 2.35 Å, and lies 0.8 Å off the site, and 2 P atoms have moved 0.8 to 0.9 Å away from the defect's site. At a charge of +1, it has 4 P at 2.81 to 2.99 Å, where Al had 4 P at 2.35 Å, and lies 0.9 Å off the site, and 2 P atoms have moved 0.8 to 0.9 Å away from the defect's site. At a charge of +2, with one unpaired electron and 57% of the atoms' spin on one P, it has 5 P at 2.93 to 3.58 Å and 2 Ga at 3.37 to 3.39 Å, where Al had 4 P at 2.35 Å, and lies 1.0 Å off the site, and one P atom has moved 1.3 Å away from the defect's site, and two P have formed a bond of 2.26 Å.", "The defect's own relaxation in DD-RSH-CAM gained 0.15 eV at +3, 0.03 eV at +2, 0.11 eV at +1, 0.02 eV at 0 and 0.01 eV at −1.", "At a charge of 0 the defect can capture an electron from the conduction-band bottom, which frees 1.39 eV. The atoms then move, by 7.9 amu^½ Å in mass-weighted distance, and give 0.31 eV to phonons, so the emission peaks at 1.08 eV. Of that relaxation, 0.06 eV is the correction for the cell's size, mostly for the ions' polarisation beyond it. The motion and its forces are only those within the cell. By the forces that set off that motion, the phonons' mean energy is 20 meV. That makes the band 0.19 eV wide at half its height in the cold, and 0.31 eV at 300 K. The two states' parabolas cross 0.93 eV up, which is the classical barrier to capture without light. Any error in DD-RSH-CAM's gap passes into these energies. Stiff modes rule the phonons' mean energy, and far softer ones the atoms' motion, so that Huang–Rhys factor can't be trusted. This hybrid's light, as it's calculated here, wasn't checked against measurement.", "That near the valence-band top, and at so high a charge, (+2/+1) may not lie in the gap at all, given the error of the correction for the cell's size.", "The search can miss holes that are trapped on separate anions, and the hybrid was given a further start for them only where its notes say so, on one choice of atoms. So a state with several holes may lie lower than any here, by some tenths of an eV or more, which would move or add levels on the valence band's side."]}, "run_times": ["HSE06 single point, with a search for lower states, in our DFT code, 2 runs (48 atoms): 34 to 96 s each on 8 vCPUs (AMD EPYC).", "HSE06 relaxation, with a search for lower states, in our DFT code, 9 runs (48 atoms): 35 to 524 s each on 8 vCPUs (AMD EPYC, Intel Xeon).", "HSE06 band edges of the host in our DFT code (8 atoms): 6 s on 16 vCPUs (AMD EPYC).", "HSE06 relaxation of the host's own cell in our DFT code (8 atoms): 9 s on 8 vCPUs (AMD EPYC).", "HSE06 band edges of the host in our DFT code (8 atoms): 7 s on 8 vCPUs (AMD EPYC).", "DD-RSH-CAM single point, with a search for lower states, in our DFT code, 2 runs (48 atoms): 42 to 88 s each on 8 vCPUs (AMD EPYC).", "DD-RSH-CAM relaxation, with a search for lower states, in our DFT code, 9 runs (48 atoms): 55 to 974 s each on 8 vCPUs (AMD EPYC, Intel Xeon).", "DD-RSH-CAM band edges of the host in our DFT code (8 atoms): 7 s on 16 vCPUs (AMD EPYC).", "DD-RSH-CAM relaxation of the host's own cell in our DFT code (8 atoms): 35 s on 8 vCPUs (Intel Xeon).", "DD-RSH-CAM band edges of the host in our DFT code (8 atoms): 15 s on 8 vCPUs (AMD EPYC).", "HSE06 single point of a reference in our DFT code, 2 runs (1 atoms): 9 to 11 s each on 8 vCPUs (AMD EPYC).", "r²SCAN single point, with a search for lower states, in our DFT code, 5 runs (48 atoms): 35 to 133 s each on 8 vCPUs (AMD EPYC, Intel Xeon).", "r²SCAN single point of a reference in our DFT code, 2 runs (1 atoms): 6 to 7 s each on 8 vCPUs (Intel Xeon).", "G₀W₀ of the host in our DFT code (8 atoms): 8 s on 16 vCPUs (AMD EPYC).", "G₀W₀ of a doped supercell in our DFT code, 2 runs (48 atoms): 35 to 133 s each on 16 vCPUs (AMD EPYC)."]}